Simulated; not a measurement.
{"formula": "Mg2CuZn3", "space_group": "P6_3/mmc", "property": "optical response and colour of a metal", "method": {"name": "r²SCAN", "program": "dft", "known_error": "In our tests on 21 metals, its reflectance near 633 nm missed the measured one by 4 percentage points in the median, but by 19 to 28 in copper, TiN and AuAl₂, and in an earlier test by 38 in VN."}, "notes": ["The spectrum is that of independent particles, without local fields or spin–orbit coupling. The free electrons' damping isn't calculated, but taken as 0.1 eV. The transitions between bands are smeared by 0.1 eV, and their lifetimes, which would smooth peaks and dips, are left out.", "A reflectance is a flat surface's at normal incidence, and the colour is that of its mirror reflection in daylight. They and ε are means over polarisations. The film is free-standing and has that mean ε, and the sunlight is AM1.5G. The sphere is far smaller than the wavelength, and a value for a range is a mean over photon energy.", "The lowest plasmon is taken as the first energy at which ε₁ rises through zero with an ε₂ under 2, or under 5 if that zero is sharp. The strongest peak of energy loss can lie far higher. Over 8 eV ε₁ often grazes zero, so the plasmon can be many eV wide, and another zero could have counted. Its energy hasn't been tested against measurement."], "values": {"unscreened_plasma_energy_of_free_electrons_eV": 6.53, "least_unscreened_plasma_energy_over_polarisations_eV": 5.99, "polarisation_of_plasmon_and_onset": "along c", "lowest_plasmon_eV": 12.34, "interband_onset_eV": null, "reflectance_percent": {"450 nm": 74, "550 nm": 75, "633 nm": 74, "650 nm": 75}, "permittivity_at_633_nm": {"ε1": -21, "ε2": 25}, "interband_ε2": {"0.5 eV": 31, "0.75 eV": 36, "1 eV": 53, "1.25 eV": 66, "1.5 eV": 48, "2 eV": 25, "3 eV": 9.7, "5 eV": 2.7}, "plasmonic_quality_−ε1/ε2_at_633_nm": 0.84, "colour_CIELAB": {"L*": 89, "a*": 0, "b*": 0, "C*": 0}, "sunlight_absorbed_by_an_opaque_piece_percent": 23, "daylight_through_a_10_nm_film_percent": 16, "width_of_hyperbolic_range_eV": 0.0, "absorption_of_a_small_sphere_in_water_um2_per_um3": {"400 to 700 nm": 9.5, "700 to 1350 nm": 2.2}, "mean_interband_ε2_from_800_to_2500_nm": 48}, "structure": {"cell": {"a": 5.068, "c": 8.311}, "sites": [["Mg", "4f", "1/3", "2/3", 0.059], ["Cu", "2a", 0, 0, 0], ["Zn", "6h", 0.8325, 0.665, 0.25]], "relaxed_in": "r²SCAN", "starting_structure": "a calculated one from the Alexandria database"}, "ground_state": {"method": "r²SCAN", "program": "dft", "energy_above_hull_meV_per_atom": 13, "magnetic_order": "none"}, "notes_on_the_results": {"notes": ["The free electrons' plasma energy is 6.53 eV (6.0 across c and 7.5 along c). The plasmon is given for light polarised along c, where the crystal conducts best. With the transitions between bands, the lowest plasmon lies at 12.34 eV, where that polarisation's ε₁ rises through zero and ε₂, with the free electrons' part, is 0.63.", "Up to 8 eV, the mean ε₂ of the transitions between bands has a local peak of 66 at 1.2 eV. For light polarised along c, the ε₂ of the transitions between bands is already over 1 at 0.3 eV, the lowest energy that is looked at, so no onset is given. A clear window, in which it stays under 1 just above the plasmon, is looked for only where the plasmon lies under 5 eV.", "At 633 nm, by axis, ε is −26 + 27i across c and −12 + 22i along c. Depending on the polarisation, it reflects 78% across c and 67% along c, a contrast of 11 points.", "The absorption of a small sphere of it in water has no strong, clear peak between 0.5 and 5 eV, but rises to 132 μm² per μm³ by 5 eV. The sphere's plasmon needs ε₁ near −3.5 and a small ε₂.", "From 0.81 eV to 1.21 eV, ε₁ is negative for one polarisation and positive for another. But to count as hyperbolic it has to be larger in size than ε₂ in both, and no such range is 0.05 eV wide. Within that stretch it comes nearest at 0.98 eV, where ε is 12 + 62i across c and −50 + 42i along c.", "The remaining notes are on the crystal's structure and ground state.", "The crystal lies 13 meV per atom above another structure of this formula, one from Alexandria in space group R-3m."]}, "run_times": {"this_property": ["r²SCAN single point with independent-particle optics (12 atoms, 486 k-points, 135 bands, k·p interpolation between the k-points): 92 s on 4 vCPUs (AMD EPYC)."]}}